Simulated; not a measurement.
{"formula": "AgTe", "space_group": "Pnma", "property": "an insulator's quasiparticle gap, with spin–orbit coupling", "method": {"name": "G₀W₀ with spin–orbit coupling, starting from the crystal as relaxed in r²SCAN+rVV10", "program": "dft", "run_in": "G₀W₀ with spin–orbit coupling", "as_run": ["G₀W₀ from r²SCAN, by the DFT code, on the structure that r²SCAN+rVV10 relaxed in the DFT code, with the screening's full dependence on frequency and without phonons. Each band edge is then moved as spin–orbit coupling moves it in r²SCAN."], "by_quantity": ["band gap, least direct gap: G₀W₀ from r²SCAN, plus r²SCAN's shift by spin–orbit coupling"], "in_general": "One step of many-body perturbation theory corrects the band edges, usually r²SCAN's. With elements beyond Ni, each then moves as spin–orbit coupling moves it in r²SCAN. Excitons and phonons are left out. On 23 heavy-atom crystals it missed measured gaps by 0.2 eV on average and 0.9 at worst, mostly too wide. Beyond those, CsF's was 0.8 too narrow. Copper's filled d levels make gaps about 1 eV too narrow, probably partly because our basis is incomplete. The DFT code calculates the quasiparticle levels, and r²SCAN's with and without the coupling. Our own scripts extrapolate the first in plane waves and k-points, interpolate them onto the crystal's denser bands, and add the coupling's effect.", "caveats": ["No parameter was fitted to measurement, but r²SCAN is G₀W₀'s usual start here because it came nearest to measured gaps in tests, which may have included this crystal."]}, "notes": ["G₀W₀ from r²SCAN, by the DFT code, on the structure that r²SCAN+rVV10 relaxed in the DFT code, with the screening's full dependence on frequency and without phonons. Each band edge is then moved as spin–orbit coupling moves it in r²SCAN."], "caution": "Some of these results are doubtful; see the notes after them.", "values": {"band_gap_by_G₀W₀_plus_r²SCAN's_shift_by_spin–orbit_coupling_in_eV": 0.72, "least_direct_gap_by_G₀W₀_plus_r²SCAN's_shift_by_spin–orbit_coupling_in_eV": 0.72, "excess_of_the_least_direct_gap_over_the_band_gap_by_G₀W₀_plus_r²SCAN's_shift_by_spin–orbit_coupling_in_eV": 0}, "structure": {"cell": {"a": 19.889, "b": 8.942, "c": 4.656}, "sites": [["Ag", "4c", 0.0579, 0.25, 0.2106], ["Ag", "4c", 0.3457, 0.25, 0.2152], ["Ag", "8d", 0.0688, 0.0039, 0.6088], ["Te", "4c", 0.2402, 0.25, 0.8106], ["Te", "4c", 0.4747, 0.25, 0.7989], ["Te", "8d", 0.1586, 0.0227, 0.069]], "relaxed_in": "r²SCAN+rVV10", "starting_structure": "a measured one from the Crystallography Open Database"}, "notes_on_the_results": {"notes": ["Band gap in G₀W₀, with spin–orbit coupling: 0.72 eV, direct, at Γ. Without the coupling the band gap is 0.77 eV, and indirect. The steps and the error that follow are of that gap.", "In r²SCAN without rVV10, G₀W₀'s two edge states lie 0.55 eV apart. With bare exact exchange in place of r²SCAN's exchange and correlation they would lie 4.9 eV apart, so screening takes back 4.2 eV. The quasiparticles' weights Z are 0.75 at the top and 0.76 at the bottom.", "Convergence: 8 k-points, with the screening and the empty bands cut off at 100 eV, give an unconverged 0.73 eV. Extrapolating the mesh, from 4 and 8 points, changes that by +0.02 eV. Extrapolating the basis, by runs with harder PAW files and cutoffs of up to 260 eV on a coarser mesh, and by a remainder that is fitted to higher cutoffs in small cells, changes it by +0.02 eV. An edge lies between the mesh's points, where the correction is interpolated. The numerical error is about ±0.06 eV, mostly from the basis."], "on_the_method": {"caveats": ["An edge lies between the mesh's points, where the correction is interpolated. The numerical error is about ±0.06 eV, mostly from the basis."], "uncertainty_of_the_calculation": {"band gap": "0.06 eV"}}}, "run_times": {"this_calculation": ["G₀W₀@r²SCAN quasiparticle energies with their ground state, 3 runs (32 atoms): from 48 s (2 k-points, 2,161 bands, 100 eV screening cutoff) to 3.6 min (2 k-points, 2,303 bands, 105 eV screening cutoff) on 16 vCPUs (Intel Xeon), summing to 5.7 min.", "G₀W₀@r²SCAN quasiparticle energies with their ground state, 3 runs (32 atoms): from 2.1 min (8 k-points, 2,161 bands, 100 eV screening cutoff) to 11 min (2 k-points, 8,164 bands, 260 eV screening cutoff) on 60 vCPUs (AMD EPYC), summing to 16 min.", "r²SCAN+rVV10 single point with band energies, 2 runs (32 atoms, 30 k-points, bands at 2 k-points): 17 to 20 s each on 16 vCPUs (Intel Xeon).", "r²SCAN single point (32 atoms, 12 k-points): 37 s on 4 vCPUs (Intel Xeon).", "r²SCAN single point (32 atoms, 48 k-points): 31 s on 16 vCPUs (Intel Xeon).", "r²SCAN single point with band energies, 3 runs (32 atoms, 30 k-points): from 21 s (bands at 2 k-points) to 41 s (bands at 52 k-points) on 16 vCPUs, summing to 97 s.", "r²SCAN+SOC single point with band energies (32 atoms, 20 k-points, with a search for the band edges over many further k-points): 63 s on 16 vCPUs (AMD EPYC).", "Together these used 18 vCPU-hours."]}}